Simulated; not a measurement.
{"formula": "ScPO4", "space_group": "I4_1/amd", "property": "the optical frequencies, with the atoms that move in each", "method": {"name": "lattice dynamics at Γ, starting from the crystal as relaxed in BEEF-vdW", "program": "VASP 6.6.1", "run_in": "BEEF-vdW", "as_run": ["VASP calculated the vibrations at Γ from displacements in BEEF-vdW, for the relaxed crystal."], "in_general": "The harmonic frequencies at the zone centre of the primitive cell are calculated in the ground state's own method and magnetic order, for a metal or an insulator. They leave out the longitudinal shift, anharmonicity and the rest of the zone, so they can't show that a crystal is stable. Against 15 or more crystals' measurements, r²SCAN's and HSE06's highest frequency was typically 2 or 3% off, more if soft. Our DFT code gives the force constants, or VASP the forces on displaced atoms, from which our own scripts take them. The scripts impose the crystal's symmetry and the acoustic sum rule, and find the modes."}, "notes": ["VASP calculated the vibrations at Γ from displacements in BEEF-vdW, for the relaxed crystal."], "structure": {"origin_choice": 2, "cell": {"a": 6.68, "c": 5.833}, "sites": [["Sc", "4a", 0, 0.75, 0.125], ["P", "4b", 0, 0.25, 0.375], ["O", "16h", 0, 0.0714, 0.2061]], "relaxed_in": "BEEF-vdW", "starting_structure": "a measured one from the Crystallography Open Database"}, "values": {"lowest_optical_vibration_at_Γ_in_cm⁻¹": 126, "highest_vibration_at_Γ_without_the_longitudinal_shift_in_cm⁻¹": 1029}, "notes_on_the_results": {"notes": ["Optical vibrations at Γ in cm⁻¹, each with the element that has the largest share of its kinetic energy: 126 (100% O), 180 (×2, 89% O), 220 (×2, 55% Sc), 221 (90% Sc), 241 (×2, 67% Sc), 250 (100% O), 289 (×2, 48% O), 302 (60% Sc), 308 (100% O), 327 (66% O), 336 (×2, 99% O), 416 (100% O), 458 (100% O), 484 (×2, 72% O), 542 (100% O), 565 (×2, 78% O), 619 (60% O), 640 (68% O), 937 (×2, 58% O), 949 (100% O), 969 (100% O), 984 (×2, 59% O), 1020 (55% O), 1029 (62% O). In a polar crystal these are the transverse frequencies.", "Each element's frequency in cm⁻¹, if one of its atoms moved in every primitive cell, all in step, with the other atoms held, as a root mean square over sites and directions: Sc 254, P 702 and O 576. The root mean square of all the frequencies at Γ, with the three acoustic ones as zero, is 560 cm⁻¹."]}, "run_times": {"this_calculation": ["VASP, BEEF-vdW forces in one displaced cell for Γ phonons, 8 runs (12 atoms, 4×4×4 k-mesh): 69 s to 1.8 min each on 16 vCPUs, summing to 11 min."]}}